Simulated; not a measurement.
{"formula": "Sn6P2TeSe3", "space_group": "C2/m", "property": "plasma frequency and Fermi velocity", "method": {"name": "r²SCAN+rVV10", "program": "The DFT code and BoltzTraP2 26.3.1", "known_error": "In our tests on 28 metals, its plasma frequencies missed the measured ones by 13% in the median and were mostly too high, most of all in the magnets Fe and FeSn, at 1.7 and 2.6 times the measured."}, "notes": ["BoltzTraP2 interpolated the bands from 4521 irreducible k-points. The sums over the Fermi surface are at 300 K, without spin–orbit coupling. The plasma frequency is Drude's, unscreened. All electrons are taken to have one mean free path λ, which isn't calculated. Correlations that make electrons heavier are left out."], "values": {"plasma_frequency_eV": 4.41, "rms_fermi_velocity_1e5_m_per_s": 7.14, "resistivity_times_mean_free_path_1e-16_ohm_m2": 19.3, "lowest_plasma_frequency_eV": 4.02, "highest_plasma_frequency_eV": 4.6, "resistivity_times_mean_free_path_along_best_axis_1e-16_ohm_m2": 17.6, "resistivity_times_mean_free_path_along_worst_axis_1e-16_ohm_m2": 22.3}, "structure": {"cell": {"a": 18.217, "b": 4.131, "c": 8.362, "beta": 103.44}, "sites": [["Sn", "4i", 0.1752, 0, 0.1044], ["Sn", "4i", 0.1754, 0, 0.5717], ["Sn", "4i", 0.4903, 0, 0.7315], ["P", "4i", 0.3318, 0, 0.6642], ["Te", "2a", 0, 0, 0], ["Se", "2c", 0, 0, 0.5], ["Se", "4i", 0.335, 0, 0.167]], "relaxed_in": "r²SCAN+rVV10", "starting_structure": "a calculated one from the Alexandria database"}, "ground_state": {"method": "r²SCAN+rVV10", "program": "dft", "energy_above_hull_meV_per_atom": 83, "magnetic_order": "none"}, "notes_on_the_results": {"notes": ["The plasma frequency is 4.60 eV at 3° from c, 4.59 along b and 4.02 at 3° from the normal to the bc plane, with a root mean square of 4.41. On their own k-mesh, these sums have 0.37 states per eV and atom at the Fermi level.", "The resistivity times λ is 17.6 × 10⁻¹⁶ Ω m² along b, 18.5 at 4° from c and 22.3 at 4° from the normal to the bc plane, with a harmonic mean of 19.3."]}, "run_times": {"this_property": ["r²SCAN+rVV10 single point with band energies, 11 runs (12 atoms, 160 k-points): from 21 s (bands at 85 k-points) to 86 s (bands at 1,507 k-points) on 16 vCPUs (Intel Xeon), summing to 10 min.", "BoltzTraP2, band interpolation and Boltzmann transport, 4 runs (12 atoms, 5 bands): from 4 s (85 irreducible k-points) to 11 s (1,453 irreducible k-points) on 4 vCPUs (Intel Xeon), summing to 26 s.", "BoltzTraP2, band interpolation and Boltzmann transport (12 atoms, 5 bands, 4,521 irreducible k-points): 49 s on 32 vCPUs (Intel Xeon).", "Together these used 3.1 vCPU-hours."]}}